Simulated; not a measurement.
{"formula": "CaMgGe2O6", "space_group": "C2/c", "property": "shifts of the vibrations at Γ with pressure", "method": {"name": "harmonic modes at Γ, from force constants by perturbation theory in r²SCAN, in cells with 2% less and more volume, with the shape and atoms relaxed", "program": "The DFT code, with our own scripts for the modes and their slopes", "known_error": "In our tests on 14 insulators without moments, half of 62 measured slopes, all under 10 cm⁻¹ per GPa, were met within 0.4, and nine in ten within 1.1."}, "notes": ["A Grüneisen parameter is −d ln ν/d ln V, and a slope is that times the frequency over the bulk modulus, both at zero pressure and 0 K.", "In our tests, two codes' Grüneisen parameters differed by up to 0.15 for lines above 170 cm⁻¹, and mostly by up to 0.4 for those from 90 to 150, and none under 90 was compared. For a line near 90 cm⁻¹ that pressure softens fast, they were −5.9 and −4.4.", "Polar modes are taken at their transverse frequencies.", "The cell's angles change too, so the axes' changes needn't add up to the volume's.", "The remaining notes are on the crystal's structure and ground state.", "The gap in r²SCAN is typically 20 to 30% too narrow, by our tests."], "values": {"highest_mode_slope_cm-1_per_GPa": 4.2, "highest_mode_gruneisen_parameter": 0.51, "least_gruneisen_parameter_of_modes_from_50_cm-1": 0.1, "modes": [{"frequency_cm-1": 95, "symmetry": "Ag", "allowed_in": "Raman", "gruneisen_parameter": 2.5, "slope_cm-1_per_GPa": 2.3, "kinetic_energy_and_motion": "Ge 63%, O 36%"}, {"frequency_cm-1": 102, "symmetry": "Bg", "allowed_in": "Raman", "gruneisen_parameter": 0.3, "slope_cm-1_per_GPa": 0.3, "kinetic_energy_and_motion": "Ge 59%, Ca 20%, O 20%"}, {"frequency_cm-1": 141, "symmetry": "Bu", "allowed_in": "infrared", "gruneisen_parameter": 1.0, "slope_cm-1_per_GPa": 1.4, "kinetic_energy_and_motion": "O 53%, Ca 20%"}, {"frequency_cm-1": 151, "symmetry": "Bg", "allowed_in": "Raman", "gruneisen_parameter": 2.8, "slope_cm-1_per_GPa": 4.1, "kinetic_energy_and_motion": "Ca 55%, O 39%"}, {"frequency_cm-1": 151, "symmetry": "Ag", "allowed_in": "Raman", "gruneisen_parameter": 1.0, "slope_cm-1_per_GPa": 1.5, "kinetic_energy_and_motion": "Ge 50%, Ca 29%, O 21%"}, {"frequency_cm-1": 154, "symmetry": "Bu", "allowed_in": "infrared", "gruneisen_parameter": 3.2, "slope_cm-1_per_GPa": 4.9, "kinetic_energy_and_motion": "Ca 47%, O 24%, Ge 21%"}, {"frequency_cm-1": 166, "symmetry": "Bg", "allowed_in": "Raman", "gruneisen_parameter": 1.3, "slope_cm-1_per_GPa": 2.0, "kinetic_energy_and_motion": "Ca 41%, Ge 32%, O 25%"}, {"frequency_cm-1": 178, "symmetry": "Au", "allowed_in": "infrared", "gruneisen_parameter": 0.19, "slope_cm-1_per_GPa": 0.3, "kinetic_energy_and_motion": "O 46%, Ge 45%"}, {"frequency_cm-1": 180, "symmetry": "Ag", "allowed_in": "Raman", "gruneisen_parameter": 1.66, "slope_cm-1_per_GPa": 2.9, "kinetic_energy_and_motion": "O 70%, Ge 24%"}, {"frequency_cm-1": 190, "symmetry": "Bg", "allowed_in": "Raman", "gruneisen_parameter": 0.68, "slope_cm-1_per_GPa": 1.3, "kinetic_energy_and_motion": "Ge 34%, O 25%, Ca 24%"}, {"frequency_cm-1": 196, "symmetry": "Au", "allowed_in": "infrared", "gruneisen_parameter": 2.3, "slope_cm-1_per_GPa": 4.4, "kinetic_energy_and_motion": "Ca 65%, Ge 18%"}, {"frequency_cm-1": 197, "symmetry": "Ag", "allowed_in": "Raman", "gruneisen_parameter": 0.91, "slope_cm-1_per_GPa": 1.7, "kinetic_energy_and_motion": "Ge 41%, O 28%, Ca 24%"}, {"frequency_cm-1": 213, "symmetry": "Bu", "allowed_in": "infrared", "gruneisen_parameter": 0.1, "slope_cm-1_per_GPa": 0.2, "kinetic_energy_and_motion": "O 61%, Ge 36%"}, {"frequency_cm-1": 244, "symmetry": "Au", "allowed_in": "infrared", "gruneisen_parameter": 0.6, "slope_cm-1_per_GPa": 1.4, "kinetic_energy_and_motion": "Ge 53%, O 46%"}, {"frequency_cm-1": 250, "symmetry": "Bu", "allowed_in": "infrared", "gruneisen_parameter": 0.96, "slope_cm-1_per_GPa": 2.3, "kinetic_energy_and_motion": "O 51%, Ge 23%"}, {"frequency_cm-1": 252, "symmetry": "Bg", "allowed_in": "Raman", "gruneisen_parameter": 0.67, "slope_cm-1_per_GPa": 1.6, "kinetic_energy_and_motion": "Ge 39%, O 38%, Mg 18%"}, {"frequency_cm-1": 256, "symmetry": "Ag", "allowed_in": "Raman", "gruneisen_parameter": 1.47, "slope_cm-1_per_GPa": 3.7, "kinetic_energy_and_motion": "Ca 35%, Ge 31%, O 30%"}, {"frequency_cm-1": 261, "symmetry": "Bu", "allowed_in": "infrared", "gruneisen_parameter": 1.45, "slope_cm-1_per_GPa": 3.7, "kinetic_energy_and_motion": "Ca 48%, O 32%"}, {"frequency_cm-1": 267, "symmetry": "Bu", "allowed_in": "infrared", "gruneisen_parameter": 1.14, "slope_cm-1_per_GPa": 3.0, "kinetic_energy_and_motion": "Ca 39%, O 35%, Mg 23%"}, {"frequency_cm-1": 273, "symmetry": "Bg", "allowed_in": "Raman", "gruneisen_parameter": 1.03, "slope_cm-1_per_GPa": 2.7, "kinetic_energy_and_motion": "O 62%, Ge 22%"}, {"frequency_cm-1": 275, "symmetry": "Au", "allowed_in": "infrared", "gruneisen_parameter": 0.52, "slope_cm-1_per_GPa": 1.4, "kinetic_energy_and_motion": "O 67%, Ge 26%"}, {"frequency_cm-1": 295, "symmetry": "Bg", "allowed_in": "Raman", "gruneisen_parameter": 1.57, "slope_cm-1_per_GPa": 4.5, "kinetic_energy_and_motion": "O 60%, Ca 29%"}, {"frequency_cm-1": 298, "symmetry": "Ag", "allowed_in": "Raman", "gruneisen_parameter": 0.97, "slope_cm-1_per_GPa": 2.8, "kinetic_energy_and_motion": "O 93%"}, {"frequency_cm-1": 308, "symmetry": "Bg", "allowed_in": "Raman", "gruneisen_parameter": 1.64, "slope_cm-1_per_GPa": 4.9, "kinetic_energy_and_motion": "Mg 43%, O 38%, Ge 15%"}, {"frequency_cm-1": 317, "symmetry": "Au", "allowed_in": "infrared", "gruneisen_parameter": 1.32, "slope_cm-1_per_GPa": 4.1, "kinetic_energy_and_motion": "Mg 39%, O 23%, Ca 19%"}, {"frequency_cm-1": 320, "symmetry": "Au", "allowed_in": "infrared", "gruneisen_parameter": 0.82, "slope_cm-1_per_GPa": 2.6, "kinetic_energy_and_motion": "O 90%"}, {"frequency_cm-1": 320, "symmetry": "Ag", "allowed_in": "Raman", "gruneisen_parameter": 2.22, "slope_cm-1_per_GPa": 6.9, "kinetic_energy_and_motion": "Mg 55%, O 35%"}, {"frequency_cm-1": 340, "symmetry": "Bu", "allowed_in": "infrared", "gruneisen_parameter": 1.0, "slope_cm-1_per_GPa": 3.3, "kinetic_energy_and_motion": "O 64%, Mg 29%"}, {"frequency_cm-1": 341, "symmetry": "Bg", "allowed_in": "Raman", "gruneisen_parameter": 1.05, "slope_cm-1_per_GPa": 3.5, "kinetic_energy_and_motion": "O 71%, Mg 20%"}, {"frequency_cm-1": 343, "symmetry": "Ag", "allowed_in": "Raman", "gruneisen_parameter": 0.97, "slope_cm-1_per_GPa": 3.2, "kinetic_energy_and_motion": "O 74%, Mg 20%"}, {"frequency_cm-1": 359, "symmetry": "Bu", "allowed_in": "infrared", "gruneisen_parameter": 1.83, "slope_cm-1_per_GPa": 6.4, "kinetic_energy_and_motion": "O 68%, Mg 24%"}, {"frequency_cm-1": 373, "symmetry": "Au", "allowed_in": "infrared", "gruneisen_parameter": 0.89, "slope_cm-1_per_GPa": 3.2, "kinetic_energy_and_motion": "O 76%, Ge 16%"}, {"frequency_cm-1": 396, "symmetry": "Ag", "allowed_in": "Raman", "gruneisen_parameter": 0.81, "slope_cm-1_per_GPa": 3.1, "kinetic_energy_and_motion": "O 86%"}, {"frequency_cm-1": 397, "symmetry": "Bu", "allowed_in": "infrared", "gruneisen_parameter": 0.99, "slope_cm-1_per_GPa": 3.8, "kinetic_energy_and_motion": "O 57%, Mg 28%"}, {"frequency_cm-1": 403, "symmetry": "Bu", "allowed_in": "infrared", "gruneisen_parameter": 1.3, "slope_cm-1_per_GPa": 5.1, "kinetic_energy_and_motion": "O 62%, Mg 34%"}, {"frequency_cm-1": 407, "symmetry": "Au", "allowed_in": "infrared", "gruneisen_parameter": 0.94, "slope_cm-1_per_GPa": 3.7, "kinetic_energy_and_motion": "O 65%, Ge 18%, Mg 16%"}, {"frequency_cm-1": 408, "symmetry": "Bg", "allowed_in": "Raman", "gruneisen_parameter": 1.44, "slope_cm-1_per_GPa": 5.7, "kinetic_energy_and_motion": "Mg 70%, O 25%"}, {"frequency_cm-1": 430, "symmetry": "Ag", "allowed_in": "Raman", "gruneisen_parameter": 1.06, "slope_cm-1_per_GPa": 4.4, "kinetic_energy_and_motion": "O 83%"}, {"frequency_cm-1": 430, "symmetry": "Bg", "allowed_in": "Raman", "gruneisen_parameter": 0.68, "slope_cm-1_per_GPa": 2.9, "kinetic_energy_and_motion": "O 71%"}, {"frequency_cm-1": 445, "symmetry": "Au", "allowed_in": "infrared", "gruneisen_parameter": 0.86, "slope_cm-1_per_GPa": 3.7, "kinetic_energy_and_motion": "O 93%"}, {"frequency_cm-1": 457, "symmetry": "Bg", "allowed_in": "Raman", "gruneisen_parameter": 0.84, "slope_cm-1_per_GPa": 3.7, "kinetic_energy_and_motion": "O 90%"}, {"frequency_cm-1": 489, "symmetry": "Au", "allowed_in": "infrared", "gruneisen_parameter": 1.08, "slope_cm-1_per_GPa": 5.2, "kinetic_energy_and_motion": "O 80%, Ge 18%"}, {"frequency_cm-1": 507, "symmetry": "Bu", "allowed_in": "infrared", "gruneisen_parameter": 0.72, "slope_cm-1_per_GPa": 3.5, "kinetic_energy_and_motion": "O 69%, Ge 24%"}, {"frequency_cm-1": 516, "symmetry": "Bg", "allowed_in": "Raman", "gruneisen_parameter": 0.91, "slope_cm-1_per_GPa": 4.5, "kinetic_energy_and_motion": "O 70%, Ge 28%"}, {"frequency_cm-1": 548, "symmetry": "Ag", "allowed_in": "Raman", "gruneisen_parameter": 0.75, "slope_cm-1_per_GPa": 4.0, "kinetic_energy_and_motion": "O 80%, Ge 17%"}, {"frequency_cm-1": 714, "symmetry": "Bu", "allowed_in": "infrared", "gruneisen_parameter": 0.35, "slope_cm-1_per_GPa": 2.4, "kinetic_energy_and_motion": "O 92%; stretches Ge–O"}, {"frequency_cm-1": 717, "symmetry": "Ag", "allowed_in": "Raman", "gruneisen_parameter": 0.35, "slope_cm-1_per_GPa": 2.5, "kinetic_energy_and_motion": "O 92%; stretches Ge–O"}, {"frequency_cm-1": 762, "symmetry": "Bg", "allowed_in": "Raman", "gruneisen_parameter": 0.75, "slope_cm-1_per_GPa": 5.6, "kinetic_energy_and_motion": "O 88%; stretches Ge–O"}, {"frequency_cm-1": 763, "symmetry": "Au", "allowed_in": "infrared", "gruneisen_parameter": 0.79, "slope_cm-1_per_GPa": 5.9, "kinetic_energy_and_motion": "O 89%; stretches Ge–O"}, {"frequency_cm-1": 779, "symmetry": "Bu", "allowed_in": "infrared", "gruneisen_parameter": 0.8, "slope_cm-1_per_GPa": 6.1, "kinetic_energy_and_motion": "O 82%, Ge 18%; stretches Ge–O"}, {"frequency_cm-1": 817, "symmetry": "Ag", "allowed_in": "Raman", "gruneisen_parameter": 0.67, "slope_cm-1_per_GPa": 5.3, "kinetic_energy_and_motion": "O 81%, Ge 19%; stretches Ge–O"}, {"frequency_cm-1": 822, "symmetry": "Bg", "allowed_in": "Raman", "gruneisen_parameter": 0.63, "slope_cm-1_per_GPa": 5.1, "kinetic_energy_and_motion": "O 86%; stretches Ge–O"}, {"frequency_cm-1": 824, "symmetry": "Au", "allowed_in": "infrared", "gruneisen_parameter": 0.49, "slope_cm-1_per_GPa": 4.0, "kinetic_energy_and_motion": "O 91%; stretches Ge–O"}, {"frequency_cm-1": 841, "symmetry": "Bu", "allowed_in": "infrared", "gruneisen_parameter": 0.6, "slope_cm-1_per_GPa": 4.9, "kinetic_energy_and_motion": "O 87%; stretches Ge–O"}, {"frequency_cm-1": 845, "symmetry": "Ag", "allowed_in": "Raman", "gruneisen_parameter": 0.68, "slope_cm-1_per_GPa": 5.6, "kinetic_energy_and_motion": "O 91%; stretches Ge–O"}, {"frequency_cm-1": 851, "symmetry": "Bg", "allowed_in": "Raman", "gruneisen_parameter": 0.44, "slope_cm-1_per_GPa": 3.7, "kinetic_energy_and_motion": "O 93%; stretches Ge–O"}, {"frequency_cm-1": 854, "symmetry": "Au", "allowed_in": "infrared", "gruneisen_parameter": 0.51, "slope_cm-1_per_GPa": 4.2, "kinetic_energy_and_motion": "O 88%; stretches Ge–O"}], "bulk_modulus_GPa": 103, "percent_change_of_axes_for_1_percent_of_volume": {"a": 0.29, "b": 0.45, "c": 0.34}}, "structure": {"cell": {"a": 10.124, "b": 8.95, "c": 5.432, "beta": 105.28}, "sites": [["Ca", "4e", 0, 0.1949, 0.25], ["Mg", "4e", 0, 0.5886, 0.25], ["Ge", "8f", 0.2156, 0.0991, 0.7727], ["O", "8f", 0.1081, 0.4089, 0.1333], ["O", "8f", 0.1355, 0.2633, 0.6591], ["O", "8f", 0.1411, 0.0286, 0.0144]], "relaxed_in": "r²SCAN", "starting_structure": "a calculated one from the Materials Cloud three-dimensional crystals database, as copied in the data set Massive Atomic Diversity"}, "ground_state": {"method": "r²SCAN", "program": "dft", "energy_above_hull_meV_per_atom": 0, "magnetic_order": "none"}, "notes_on_the_results": {"notes": ["A separate calculation of its harmonic spectrum, by frozen waves, found no imaginary mode at its own wavevectors."]}, "run_times": {"this_property": ["r²SCAN relaxation in a fixed cell, 7 runs (20 atoms, 180 k-points): from 13 s (3 steps) to 24 s (5 steps) on 16 vCPUs (AMD EPYC), summing to 2.3 min.", "r²SCAN DFPT Γ-point phonons with their ground state, 3 runs (20 atoms, 48 k-points): 32 to 36 s each on 16 vCPUs (AMD EPYC), summing to 1.7 min.", "Together these used 63 vCPU-minutes."]}}